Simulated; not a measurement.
{"material": "amorphous Hf₇₂Al₂₈ oxynitride with 50% N", "nominal_atomic_percent": {"Al": 11.25, "Hf": 28.94, "N": 29.9, "O": 29.9}, "how_its_cells_were_made": "The learned potential PET-MAD-S 1.6 cooled 6 melts of about 97 atoms (starting temperature 4300 to 4500 K) at 94 to 99 K/ps, with its pressure corrected to DFT's, to 45% of their starting temperature, and then to 300 K in a few ps. VASP, in r²SCAN+rVV10 without spin, then relaxed each glass's atoms and volume at 0 K. Springs kept the hot anions from pairing. So fast a quench leaves more disorder than a real glass has, and the composition may really crystallise or unmix.", "cell": "Number 1 of 6. One cell's values scatter about the glass's.", "atoms_in_the_cell": {"Al": 11, "Hf": 28, "N": 29, "O": 29}, "structure": {"method": "A learned potential's quench, last relaxed in r²SCAN+rVV10 by our DFT code.", "cubic_cell_side_angstrom": 10.662, "positions_angstrom": {"Al": [[1.94, 6.43, 0.81], [8.96, 9.79, 6.99], [10.04, 7.72, 5.01], [7.5, 7.67, 4.78], [8.82, 3.51, 7.81], [5.18, 8.39, 3.55], [0.99, 9.52, 0.48], [3.88, 3.15, 8.47], [2.6, 8.7, 4.76], [2.28, 0.79, 9.83], [0.69, 9.99, 3.67]], "Hf": [[1.05, 3.53, 2.53], [7.45, 8.59, 9.76], [5.64, 2.91, 3.29], [8.8, 3.61, 0.95], [8.23, 6.26, 7.06], [6.45, 0.84, 8.75], [4.2, 3.02, 0.53], [9.7, 0.89, 9.16], [1.57, 9.18, 7.49], [5.08, 8.12, 7.06], [4.27, 8.63, 0.07], [9.39, 7.89, 1.66], [8.49, 4.24, 4.39], [6.14, 5.6, 9.2], [6.72, 0.38, 5.01], [10.55, 1.58, 6.11], [5.85, 4.31, 6.12], [0.94, 3.76, 9.39], [9.35, 0.88, 2.47], [2.94, 6.15, 8.16], [0.11, 6.88, 9.17], [6.7, 5.72, 1.61], [3.54, 0.38, 2.24], [0.43, 4.98, 6.34], [6.48, 10.64, 1.44], [3.81, 5.89, 2.82], [2.84, 3.37, 5.59], [3.79, 0.62, 6.46]], "N": [[5.9, 10.04, 10.13], [9.84, 5.24, 8.15], [2.22, 4.28, 7.32], [1.67, 5.76, 9.81], [2.81, 10.18, 0.49], [1.21, 7.02, 7.35], [2.62, 2.61, 9.79], [5.0, 9.54, 2.16], [6.88, 2.98, 4.97], [10.52, 9.83, 2.02], [7.52, 0.59, 3.17], [10.51, 2.48, 8.2], [7.29, 5.81, 5.23], [10.63, 10.53, 7.36], [6.18, 8.92, 5.0], [0.82, 8.72, 4.98], [8.21, 10.13, 8.66], [1.23, 3.98, 4.55], [3.38, 9.26, 6.27], [3.55, 7.12, 1.23], [5.18, 1.63, 1.64], [6.81, 7.34, 8.16], [7.11, 4.55, 7.75], [0.07, 3.77, 0.57], [9.48, 3.44, 6.0], [3.92, 7.93, 8.77], [8.76, 8.13, 6.27], [4.5, 2.69, 6.83], [4.94, 4.48, 1.77]], "O": [[4.76, 1.12, 4.46], [8.66, 1.56, 0.65], [9.96, 5.97, 5.03], [4.62, 6.18, 6.75], [7.32, 4.63, 10.56], [2.6, 2.33, 2.06], [8.48, 0.53, 5.97], [9.67, 3.0, 2.84], [8.01, 2.16, 8.73], [4.32, 4.74, 9.24], [1.94, 5.29, 2.19], [2.77, 0.21, 8.24], [0.9, 8.82, 9.41], [5.87, 6.85, 3.02], [3.68, 7.53, 4.08], [7.92, 9.14, 1.13], [8.85, 7.99, 3.64], [8.73, 5.89, 1.93], [2.47, 10.1, 3.62], [2.02, 1.52, 5.87], [0.67, 7.63, 0.97], [4.38, 4.24, 4.41], [9.09, 7.47, 10.24], [5.72, 0.05, 7.07], [7.33, 3.86, 2.54], [10.63, 0.87, 4.13], [6.17, 7.06, 0.12], [5.21, 2.29, 9.54], [0.58, 0.53, 10.37]]}}, "density": {"method": "The volume that VASP's r²SCAN+rVV10 gave after the learned potential's quench.", "known_error": "It was 4% from the measured density (root mean square) in 45 oxide glasses and dense films.", "g_per_cm3": 8.44}, "thermal_conductivity": {"method": "Calculated by the harmonic theory of Allen and Feldman, in r²SCAN+rVV10 without spin, by our plane-wave PAW DFT code. That relaxed the cell's atoms again at its volume, to 0.003 eV/Å, and found its force constants by perturbation theory, at 500 eV and Γ. They were interpolated to 4×4×4 wavevectors, with the long-ranged forces of the Born charges. A mode's diffusivity sums its couplings to the others by the heat flux, and we gave that sum's delta function a Gaussian's standard deviation of 1.3 meV, which is four spacings of the lower half of the modes. The modes have Bose–Einstein statistics, and the structure is frozen at every temperature. Anharmonicity, the long free paths of sound waves, any electrons' heat and a film's interfaces are left out.", "known_error": "It usually reads low, and it failed its check on films. For about 55 bulk oxide glasses at room temperature, it gave a median 0.8 of the measured value, and 0.65 to 1.1 for eight in ten. About a quarter of those were measured as diffusivities, which we multiplied by our own heat capacities. For 19 oxide and nitride films the median was 0.8 too, but that range was 0.5 to 1.6, and it predicted the changes between one laboratory's films no better than assuming none. In–Zn and In–Ga–Zn oxides read 0.45 to 0.75, and no oxide of Hf or Zr could be checked. Other temperatures are nearly unchecked, and the cold values can be much lower still, as Si₃N₄'s was at 100 K.", "at_300_k_w_per_m_k": 0.75, "along_x_y_and_z_at_300_k_w_per_m_k": [0.825, 0.71, 0.716], "by_temperature_w_per_m_k": {"100 K": 0.36, "150 K": 0.495, "200 K": 0.604, "250 K": 0.688, "300 K": 0.75, "400 K": 0.831, "500 K": 0.878, "600 K": 0.906}}, "dielectric_response": {"method": "Perturbation theory in r²SCAN+rVV10 by our DFT code, on a shifted 2×2×2 mesh, with the ions' part from the harmonic modes at Γ. One soft mode can dominate that part in a cell.", "known_error": "These weren't themselves checked against measurements. In 356 oxide cells both constants were a median 2% above those of a method in VASP, whose static constant erred by about 25% against measured oxides. That one was 1.6 to 1.8 times too high for five of nine films with much La or Zr, and only 0.4 to 0.6 of the four highest measured constants, those of Nb₂O₅, SrTa₂O₆, LaLuO₃ and a bismuth borate.", "electronic_dielectric_constant": 5.36, "static_dielectric_constant": 22.5, "mean_born_charges_e": {"Al": 2.83, "Hf": 4.82, "N": -3.15, "O": -2.57}}, "run_times": ["r²SCAN+rVV10 relaxation, perturbation theory with a field and Allen–Feldman sums in our DFT code (97 atoms): 705 s on 16 vCPUs (AMD EPYC)."]}